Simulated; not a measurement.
{"formula": "HoMgSn", "space_group": "I4/mmm", "property": "plasma frequency and Fermi velocity", "method": {"name": "r²SCAN", "program": "Our DFT code and BoltzTraP2 26.3.1", "known_error": "In our tests on 28 metals, its plasma frequencies missed the measured ones by 13% in the median and were mostly too high, most of all in the magnets Fe and FeSn, at 1.7 and 2.6 times the measured."}, "notes": ["BoltzTraP2 interpolated the bands from 161 irreducible k-points. The sums over the Fermi surface are at 300 K, without spin–orbit coupling. The plasma frequency is Drude's, unscreened. All electrons are taken to have one mean free path λ, which isn't calculated. Correlations that make electrons heavier are left out.", "The remaining notes are on the crystal's structure and ground state.", "Ho is calculated as trivalent, with its 4f electrons held in the core, so their moment and levels are left out. Its PAW file is pslibrary's, regenerated with an added f projector that was set by agreement with VASP.", "The ground state's values with spin–orbit coupling are our DFT code's without it, plus the changes that VASP finds in r²SCAN, since our DFT code can't add it with our PAW files that hold 4f electrons in the core."], "caution": "The crystal's structure or ground state is in some doubt; see the notes after the results.", "structure": {"cell": {"a": 4.368, "c": 15.801}, "sites": [["Ho", "4e", 0, 0, 0.1664], ["Mg", "4c", 0, 0.5, 0], ["Sn", "4e", 0, 0, 0.3633]], "relaxed_in": "r²SCAN", "starting_structure": "a calculated one from the Materials Project"}, "values": {"plasma_frequency_eV": 3.06, "rms_fermi_velocity_1e5_m_per_s": 5.27, "resistivity_times_mean_free_path_1e-16_ohm_m2": 28.9, "lowest_plasma_frequency_eV": 2.12, "highest_plasma_frequency_eV": 3.44, "resistivity_times_mean_free_path_along_best_axis_1e-16_ohm_m2": 23.3, "resistivity_times_mean_free_path_along_worst_axis_1e-16_ohm_m2": 55.3}, "ground_state": {"method": "r²SCAN", "program": "our DFT code", "energy_above_hull_meV_per_atom": 0, "magnetic_order_without_4f_moments": "none"}, "notes_on_the_results": {"notes": ["The plasma frequency is 3.44 eV in the ab plane and 2.12 along c, with a root mean square of 3.06.", "The resistivity times λ is 23.3 × 10⁻¹⁶ Ω m² in the ab plane and 55.3 along c, with a harmonic mean of 28.9.", "The remaining notes are on the crystal's structure and ground state.", "Learned potentials relaxed some other structures of this formula and put them higher, and DFT didn't calculate them, so one may still be lower."]}, "run_times": {"this_property": ["Our DFT code, r²SCAN single point with band energies, 2 runs (6 atoms, 400 k-points): 14 s (bands at 60 k-points) and 17 s (bands at 161 k-points) on 4 vCPUs (AMD EPYC).", "Our DFT code, r²SCAN single point with band energies (6 atoms, 400 k-points, bands at 320 k-points): 8 s on 16 vCPUs (AMD EPYC).", "BoltzTraP2, band interpolation and Boltzmann transport, 2 runs (6 atoms, 5 bands): 4 s (60 irreducible k-points) and 4 s (161 irreducible k-points) on 4 vCPUs (Intel Xeon).", "Together these used 4.7 vCPU-minutes."]}}